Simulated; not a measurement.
{"material": "amorphous In₆₀Al₄₀ oxide", "nominal_atomic_percent": {"Al": 16.0, "In": 24.0, "O": 60.0}, "how_its_cells_were_made": "The learned potential PET-MAD-S 1.6 cooled 6 melts of about 100 atoms (starting temperature 3200 to 3800 K) at 70 to 83 K/ps, with its pressure corrected to DFT's, to 45% of their starting temperature, and then to 300 K in a few ps. VASP, in r²SCAN+rVV10 without spin, then relaxed each glass's atoms and volume at 0 K. Springs kept the hot anions from pairing. So fast a quench leaves more disorder than a real glass has, and the composition may really crystallise or unmix.", "cells": 6, "density": {"method": "The volume that VASP's r²SCAN+rVV10 gave after the learned potential's quench.", "known_error": "It was 4% from the measured density (root mean square) in 45 oxide glasses and dense films.", "g_per_cm3": 5.53}, "thermal_conductivity": {"method": "Calculated by the harmonic theory of Allen and Feldman, in r²SCAN+rVV10 without spin, by our plane-wave PAW DFT code. That relaxed each cell's atoms again at its volume, to 0.003 eV/Å, and found its force constants by perturbation theory, at 500 eV and Γ. They were interpolated to 4×4×4 wavevectors, with the long-ranged forces of the Born charges. A mode's diffusivity sums its couplings to the others by the heat flux, and we gave that sum's delta function a Gaussian's standard deviation of 1.2 meV, which is four spacings of the lower half of the modes. The modes have Bose–Einstein statistics, and the structure is frozen at every temperature. Anharmonicity, the long free paths of sound waves, any electrons' heat and a film's interfaces are left out.", "known_error": "It usually reads low, and it failed its check on films. For about 55 bulk oxide glasses at room temperature, it gave a median 0.8 of the measured value, and 0.65 to 1.1 for eight in ten. About a quarter of those were measured as diffusivities, which we multiplied by our own heat capacities. For 19 oxide and nitride films the median was 0.8 too, but that range was 0.5 to 1.6, and it predicted the changes between one laboratory's films no better than assuming none. In–Zn and In–Ga–Zn oxides read 0.45 to 0.75, and no oxide of Hf or Zr could be checked. Other temperatures are nearly unchecked, and the cold values can be much lower still, as Si₃N₄'s was at 100 K.", "numerical_tests": "In tests on three to fourteen oxide cells each, other k-points, a higher cutoff or HSE06 moved the value at 300 K by under 2%. Twice the atoms moved Al₂O₃'s by 2%, and SiO₂'s by −1 ± 8%. VASP's force constants, with our own sum, agreed within 3% in two cells.", "cautions": ["Some of these results are doubtful; see the notes after them."], "at_300_k_w_per_m_k": 0.789, "its_standard_error_over_the_cells": 0.01, "by_cell_at_300_k_w_per_m_k": {"1": 0.756, "2": 0.771, "3": 0.834, "4": 0.772, "5": 0.777, "6": 0.822}, "thermal_diffusivity_at_300_k_mm2_per_s": 0.323, "by_temperature_w_per_m_k": {"100 K": 0.409, "150 K": 0.556, "200 K": 0.661, "250 K": 0.735, "300 K": 0.789, "400 K": 0.855, "500 K": 0.893, "600 K": 0.915}, "notes_on_the_results": {"cautions": ["In cell 6, the Bragg reflections are near or over our limit for a glass, so there may be some crystalline order."]}}, "minimum_thermal_conductivity": {"method": "Cahill and Pohl's formula, for comparison, with the speeds of sound from Voigt's averages of VASP's r²SCAN+rVV10 elastic constants. For those a learned potential proposed how the ions follow a strain.", "known_error": "For about 75 oxides and nitrides, the value at 300 K was a median 1.0 times the measured one, and 0.7 to 1.6 for eight in ten. Such cells' Young's moduli average about a fifth under the measured ones, so the speeds are probably a tenth low.", "longitudinal_and_transverse_speeds_km_per_s": [5.46, 2.84], "at_300_k_w_per_m_k": 1.0, "at_high_temperature_w_per_m_k": 1.2}, "thermodynamics": {"method": "Our harmonic sums over the same r²SCAN+rVV10 modes of our DFT code, at constant volume.", "known_error": "They weren't checked against measurements. They leave out anharmonicity, expansion, the glass transition and the configurational entropy.", "heat_capacity_j_per_g_k": {"100 K": 0.178, "150 K": 0.269, "200 K": 0.343, "250 K": 0.399, "300 K": 0.441, "400 K": 0.497, "500 K": 0.529, "600 K": 0.549}, "vibrational_entropy_at_300_k_j_per_k_and_mole_of_atoms": 19.0, "zero_point_energy_mev_per_atom": 72.3}, "vibrations": {"method": "Our sums over the same harmonic r²SCAN+rVV10 modes and Allen–Feldman diffusivities of our DFT code, with the cells pooled. A participation ratio is 1 where all atoms share a mode's energy equally.", "known_error": "They weren't checked against measurements. In four cells of various glasses, VASP's wavenumbers agreed within about 5 cm⁻¹ (root mean square). So small a cell describes the lowest band poorly, and overstates a localised mode's participation ratio.", "columns": ["per cent of the modes", "their mean diffusivity in mm²/s", "per cent of the conductivity at 300 K", "their mean participation ratio at Γ", "per cent of the infrared intensity at Γ, by the Born charges of every cell"], "by_wavenumber_per_cm": {"0 to 50": [1.3, 0.995, 5.4, 0.15, 0.2], "50 to 100": [7.5, 0.494, 15.4, 0.21, 1.0], "100 to 150": [9.6, 0.425, 16.7, 0.26, 2.0], "150 to 200": [8.5, 0.374, 12.7, 0.35, 3.8], "200 to 250": [7.5, 0.312, 9.0, 0.41, 4.5], "250 to 300": [6.9, 0.289, 7.3, 0.4, 5.3], "300 to 350": [7.0, 0.275, 6.6, 0.38, 6.1], "350 to 400": [7.0, 0.262, 5.9, 0.36, 6.5], "400 to 450": [6.4, 0.259, 5.0, 0.34, 7.9], "450 to 500": [6.3, 0.244, 4.3, 0.31, 11.6], "500 to 550": [6.0, 0.235, 3.6, 0.29, 9.1], "550 to 600": [5.0, 0.21, 2.4, 0.24, 6.6], "600 to 650": [4.6, 0.179, 1.7, 0.2, 7.2], "650 to 700": [4.2, 0.161, 1.3, 0.18, 6.3], "700 to 750": [3.9, 0.157, 1.0, 0.15, 5.8], "750 to 800": [3.4, 0.151, 0.8, 0.14, 6.5], "800 to 850": [2.8, 0.149, 0.5, 0.11, 5.6], "850 to 900": [1.8, 0.127, 0.3, 0.07, 3.2], "900 to 950": [0.4, 0.05, 0.0, 0.03, 0.5], "950 to 1000": [0.1, 0.035, 0.0, 0.02, 0.2]}}, "dielectric_response": {"method": "Perturbation theory in r²SCAN+rVV10 by our DFT code, on a shifted 2×2×2 mesh, with the ions' part from the harmonic modes at Γ. One soft mode can dominate that part in a cell, so these are medians over every cell.", "known_error": "These weren't themselves checked against measurements. In 356 oxide cells both constants were a median 2% above those of a method in VASP, whose static constant erred by about 25% against measured oxides. That one was 1.6 to 1.8 times too high for five of nine films with much La or Zr, and only 0.4 to 0.6 of the four highest measured constants, those of Nb₂O₅, SrTa₂O₆, LaLuO₃ and a bismuth borate.", "electronic_dielectric_constant": 3.75, "static_dielectric_constant": 12.9, "mean_born_charges_e": {"Al": 2.77, "In": 3.2, "O": -2.02}}, "run_times": ["r²SCAN+rVV10 relaxation, perturbation theory with a field and Allen–Feldman sums in our DFT code, 6 runs (100 atoms): 489 to 611 s each on 16 vCPUs (AMD EPYC)."]}